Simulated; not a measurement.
{"formula": "RbLiZnO2", "space_group": "I-4m2", "property": "spin–orbit splittings at the band edges", "method": {"name": "r²SCAN with spin–orbit coupling", "program": "dft", "known_error": "In our tests on 11 semiconductors with no atom heavier than tellurium, r²SCAN's split-off energies were typically 5% under the measured ones (in Carrier and Wei, arXiv:cond-mat/0403409), while its gaps are usually too narrow, and its spin splittings have had only one test against measurement (Sakano et al., arXiv:1205.3005)."}, "notes": ["The bands, and so the gap, were made self-consistent with spin–orbit coupling, with no atom moved.", "Coordinates of k are in the reciprocal axes of the conventional cell.", "The remaining notes are on the crystal's structure and ground state.", "The gap in r²SCAN is typically 20 to 30% too narrow, by our tests."], "values": {"r²SCAN_gap_without_the_coupling_eV": 2.87, "r²SCAN_gap_with_the_coupling_eV": 2.87, "valence_top_at": "near k = (0.12, 0.12, 0)", "conduction_bottom_at": "Γ", "valence_spin_splitting_meV": 5, "conduction_spin_splitting_meV": 0, "conduction_spin_splitting_coefficient_α_eV_Å": "under 0.05"}, "structure": {"cell": {"a": 3.488, "c": 11.495}, "sites": [["Rb", "2a", 0, 0, 0], ["Li", "2c", 0, 0.5, 0.25], ["Zn", "2d", 0, 0.5, 0.75], ["O", "4e", 0, 0, 0.3322]], "relaxed_in": "r²SCAN", "starting_structure": "a calculated one, made by putting other elements into a structure from the Materials Project or the Crystallography Open Database and relaxing it with the learned potential PET-OMat"}, "ground_state": {"method": "r²SCAN", "program": "dft", "energy_above_hull_meV_per_atom": 0, "magnetic_order": "none"}, "notes_on_the_results": {"notes": ["Without the coupling, neither edge is a threefold level that lies clear of the other bands, so no split-off energy is given.", "Spins at the valence edge: the band's two branches lie 5.0 meV apart. The edge is a valley away from the k-points at which time reversal makes them meet, so it has no linear coefficient.", "Spins at the conduction edge: the band's two branches lie within 1 meV of each other. Near Γ they have no splitting that is linear in k, or one with a coefficient under 0.05 eV Å. The fit gives about 0.009, which is too small to be resolved here."]}, "run_times": {"this_property": ["r²SCAN+SOC single point with band energies (5 atoms, 147 k-points, with a search for the band edges over many further k-points): 8 s on 16 vCPUs (Intel Xeon)."]}}